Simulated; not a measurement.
{"series": "Responses to fields and strains: HfO2 with 2 Ce on cation sites, in a cell of 32 formula units, as a (001) film", "what_changes": "the strain", "about": "These values are gathered from the members' own records, and the series may have further members that aren't given here. A pair of members is compared in the methods that have both. The methods disagree on it if two put it in opposite orders, each by more than any stated margin, and it's otherwise too close to tell if one is within that margin. Signs are counted likewise. A percentage is null where the mean size is within the margin. Agreement between methods doesn't show that they're right.", "quantities": [{"quantity": "the polar phase's static permittivity normal to the film", "methods_and_checks": ["DFT, for one domain at 0 K, from structures that the learned potential PET-MAD proposed. Each functional has its own relaxations. Against measurements, the static permittivity of stress-free cells in r²SCAN+rVV10 had errors of −31 to +145% (8 values) in HfO2 and its alloys and −11 to +27% (6 values) in ZrO2 and its alloys."], "members": [{"member": "-3%", "r²SCAN+rVV10": 22.0, "r²SCAN": 22.4, "PBEsol": 23.0, "LDA": 22.0}, {"member": "-2%", "r²SCAN+rVV10": 22.1, "r²SCAN": 22.6, "PBEsol": 23.1, "LDA": 22.0}, {"member": "-1%", "r²SCAN+rVV10": 22.4, "r²SCAN": 23.0, "PBEsol": 23.4, "LDA": 22.2}, {"member": "0%", "r²SCAN+rVV10": 22.9, "r²SCAN": 23.6, "PBEsol": 23.9, "LDA": 22.6}, {"member": "1%", "r²SCAN+rVV10": 23.6, "r²SCAN": 24.6, "PBEsol": 24.7, "LDA": 23.2}, {"member": "2%", "r²SCAN+rVV10": 24.8, "r²SCAN": 26.2, "PBEsol": 26.0, "LDA": 24.1}, {"member": "3%", "r²SCAN+rVV10": 26.7, "r²SCAN": 29.7, "PBEsol": 28.0, "LDA": 25.4}], "agreement": {"margin": 0.3, "all methods": {"on_each_member's_sign": {"agree": 7, "disagree": 0}, "on_each_pair's_order": {"agree": 18, "disagree": 0, "too_close_to_tell": 3}}, "r²SCAN against r²SCAN+rVV10": {"on_each_member's_sign": {"agree": 7, "disagree": 0}, "on_each_pair's_order": {"agree": 19, "disagree": 0, "too_close_to_tell": 2}, "mean_difference": 1.09, "mean_absolute_difference_as_percent_of_the_mean_size": 4.6, "mean_absolute_difference_in_changes_between_members_as_percent_of_their_mean_size": 48.3}, "PBEsol against r²SCAN+rVV10": {"on_each_member's_sign": {"agree": 7, "disagree": 0}, "on_each_pair's_order": {"agree": 19, "disagree": 0, "too_close_to_tell": 2}, "mean_difference": 1.09, "mean_absolute_difference_as_percent_of_the_mean_size": 4.6, "mean_absolute_difference_in_changes_between_members_as_percent_of_their_mean_size": 6.8}, "LDA against r²SCAN+rVV10": {"on_each_member's_sign": {"agree": 7, "disagree": 0}, "on_each_pair's_order": {"agree": 18, "disagree": 0, "too_close_to_tell": 3}, "mean_difference": -0.429, "mean_absolute_difference_as_percent_of_the_mean_size": 1.8, "mean_absolute_difference_in_changes_between_members_as_percent_of_their_mean_size": 25.6}}}, {"quantity": "the polar phase's e33, in C/m²", "methods_and_checks": ["DFT, for one domain at 0 K, from structures that the learned potential PET-MAD proposed. Each functional has its own relaxations. Signs are for an axis along the polarisation, as counted from the fluorite structure. This quantity wasn't checked against measurements in HfO2 or ZrO2."], "members": [{"member": "-3%", "r²SCAN+rVV10": -0.61, "r²SCAN": -0.41, "PBEsol": -0.53, "LDA": -0.73}, {"member": "-2%", "r²SCAN+rVV10": -0.91, "r²SCAN": -0.74, "PBEsol": -0.84, "LDA": -1.03}, {"member": "-1%", "r²SCAN+rVV10": -1.2, "r²SCAN": -1.04, "PBEsol": -1.13, "LDA": -1.3}, {"member": "0%", "r²SCAN+rVV10": -1.48, "r²SCAN": -1.35, "PBEsol": -1.41, "LDA": -1.55}, {"member": "1%", "r²SCAN+rVV10": -1.78, "r²SCAN": -1.69, "PBEsol": -1.71, "LDA": -1.82}, {"member": "2%", "r²SCAN+rVV10": -2.13, "r²SCAN": -2.14, "PBEsol": -2.05, "LDA": -2.11}, {"member": "3%", "r²SCAN+rVV10": -2.61, "r²SCAN": -3.07, "PBEsol": -2.53, "LDA": -2.44}], "agreement": {"margin": 0.015, "all methods": {"on_each_member's_sign": {"agree": 7, "disagree": 0}, "on_each_pair's_order": {"agree": 21, "disagree": 0}}, "r²SCAN against r²SCAN+rVV10": {"on_each_member's_sign": {"agree": 7, "disagree": 0}, "on_each_pair's_order": {"agree": 21, "disagree": 0}, "mean_difference": 0.04, "mean_absolute_difference_as_percent_of_the_mean_size": 11.4, "mean_absolute_difference_in_changes_between_members_as_percent_of_their_mean_size": 26.7}, "PBEsol against r²SCAN+rVV10": {"on_each_member's_sign": {"agree": 7, "disagree": 0}, "on_each_pair's_order": {"agree": 21, "disagree": 0}, "mean_difference": 0.0743, "mean_absolute_difference_as_percent_of_the_mean_size": 4.9, "mean_absolute_difference_in_changes_between_members_as_percent_of_their_mean_size": 0.7}, "LDA against r²SCAN+rVV10": {"on_each_member's_sign": {"agree": 7, "disagree": 0}, "on_each_pair's_order": {"agree": 21, "disagree": 0}, "mean_difference": -0.0371, "mean_absolute_difference_as_percent_of_the_mean_size": 6.0, "mean_absolute_difference_in_changes_between_members_as_percent_of_their_mean_size": 13.4}}}, {"quantity": "the polar phase's d33 with its plane clamped, in pm/V", "methods_and_checks": ["DFT, for one domain at 0 K, from structures that the learned potential PET-MAD proposed. Each functional has its own relaxations. Signs are for an axis along the polarisation, as counted from the fluorite structure. This quantity wasn't checked against measurements in HfO2 or ZrO2."], "members": [{"member": "-3%", "r²SCAN+rVV10": -1.38, "r²SCAN": -0.94, "PBEsol": -1.26, "LDA": -1.65}, {"member": "-2%", "r²SCAN+rVV10": -2.15, "r²SCAN": -1.72, "PBEsol": -2.05, "LDA": -2.4}, {"member": "-1%", "r²SCAN+rVV10": -2.93, "r²SCAN": -2.52, "PBEsol": -2.85, "LDA": -3.16}, {"member": "0%", "r²SCAN+rVV10": -3.77, "r²SCAN": -3.4, "PBEsol": -3.73, "LDA": -3.98}, {"member": "1%", "r²SCAN+rVV10": -4.75, "r²SCAN": -4.48, "PBEsol": -4.74, "LDA": -4.89}, {"member": "2%", "r²SCAN+rVV10": -5.96, "r²SCAN": -6.01, "PBEsol": -6.0, "LDA": -5.96}, {"member": "3%", "note": "Its own record lists a doubt. The polar phase's softest strain has a modulus of 46 GPa in r²SCAN+rVV10, 19 GPa in r²SCAN, 41 GPa in PBEsol and 62 GPa in LDA, so the constants d that involve it are uncertain.", "r²SCAN+rVV10": -7.84, "r²SCAN": -9.84, "PBEsol": -7.95, "LDA": -7.32}], "agreement": {"margin": 0.05, "all methods": {"on_each_member's_sign": {"agree": 7, "disagree": 0}, "on_each_pair's_order": {"agree": 21, "disagree": 0}}, "r²SCAN against r²SCAN+rVV10": {"on_each_member's_sign": {"agree": 7, "disagree": 0}, "on_each_pair's_order": {"agree": 21, "disagree": 0}, "mean_difference": -0.0186, "mean_absolute_difference_as_percent_of_the_mean_size": 13.8, "mean_absolute_difference_in_changes_between_members_as_percent_of_their_mean_size": 29.2}, "PBEsol against r²SCAN+rVV10": {"on_each_member's_sign": {"agree": 7, "disagree": 0}, "on_each_pair's_order": {"agree": 21, "disagree": 0}, "mean_difference": 0.0286, "mean_absolute_difference_as_percent_of_the_mean_size": 1.7, "mean_absolute_difference_in_changes_between_members_as_percent_of_their_mean_size": 3.6}, "LDA against r²SCAN+rVV10": {"on_each_member's_sign": {"agree": 7, "disagree": 0}, "on_each_pair's_order": {"agree": 21, "disagree": 0}, "mean_difference": -0.0829, "mean_absolute_difference_as_percent_of_the_mean_size": 5.6, "mean_absolute_difference_in_changes_between_members_as_percent_of_their_mean_size": 10.3}}}, {"quantity": "the tetragonal phase's static permittivity normal to the film, with its fourfold axis along the film's normal", "methods_and_checks": ["DFT, for one domain at 0 K, from structures that the learned potential PET-MAD proposed. Each functional has its own relaxations. Against measurements, the static permittivity of stress-free cells in r²SCAN+rVV10 had errors of −31 to +145% (8 values) in HfO2 and its alloys and −11 to +27% (6 values) in ZrO2 and its alloys."], "members": [{"member": "-3%", "r²SCAN+rVV10": 17.6, "r²SCAN": 17.8, "PBEsol": 18.9, "LDA": 19.0}, {"member": "-2%", "r²SCAN+rVV10": 18.1, "r²SCAN": 18.1, "PBEsol": 19.5, "LDA": 20.0}], "agreement": {"margin": 0.2, "all methods": {"on_each_member's_sign": {"agree": 2, "disagree": 0}, "on_each_pair's_order": {"agree": 1, "disagree": 0}}, "r²SCAN against r²SCAN+rVV10": {"on_each_member's_sign": {"agree": 2, "disagree": 0}, "on_each_pair's_order": {"agree": 1, "disagree": 0}, "mean_difference": 0.1, "mean_absolute_difference_as_percent_of_the_mean_size": 0.6, "mean_absolute_difference_in_changes_between_members_as_percent_of_their_mean_size": 40.0}, "PBEsol against r²SCAN+rVV10": {"on_each_member's_sign": {"agree": 2, "disagree": 0}, "on_each_pair's_order": {"agree": 1, "disagree": 0}, "mean_difference": 1.35, "mean_absolute_difference_as_percent_of_the_mean_size": 7.6, "mean_absolute_difference_in_changes_between_members_as_percent_of_their_mean_size": 20.0}, "LDA against r²SCAN+rVV10": {"on_each_member's_sign": {"agree": 2, "disagree": 0}, "on_each_pair's_order": {"agree": 1, "disagree": 0}, "mean_difference": 1.65, "mean_absolute_difference_as_percent_of_the_mean_size": 9.2, "mean_absolute_difference_in_changes_between_members_as_percent_of_their_mean_size": 100.0}}}, {"quantity": "the monoclinic phase's static permittivity normal to the film, with its long axis (when stress-free) along the film's normal and its twofold axis in the film's plane", "methods_and_checks": ["DFT, for one domain at 0 K, from structures that the learned potential PET-MAD proposed. Each functional has its own relaxations. Against measurements, the static permittivity of stress-free cells in r²SCAN+rVV10 had errors of −31 to +145% (8 values) in HfO2 and its alloys and −11 to +27% (6 values) in ZrO2 and its alloys."], "members": [{"member": "-3%", "r²SCAN+rVV10": 15.2, "r²SCAN": 15.4, "PBEsol": 15.8, "LDA": 15.1}, {"member": "-2%", "r²SCAN+rVV10": 15.3, "r²SCAN": 15.5, "PBEsol": 15.9, "LDA": 15.2}, {"member": "-1%", "r²SCAN+rVV10": 15.4, "r²SCAN": 15.7, "PBEsol": 16.0, "LDA": 15.2}, {"member": "0%", "r²SCAN+rVV10": 15.5, "r²SCAN": 15.9, "PBEsol": 16.2, "LDA": 15.4}, {"member": "1%", "r²SCAN+rVV10": 15.8, "r²SCAN": 16.2, "PBEsol": 16.5, "LDA": 15.7}], "agreement": {"margin": 0.2, "all methods": {"on_each_member's_sign": {"agree": 5, "disagree": 0}, "on_each_pair's_order": {"agree": 5, "disagree": 0, "too_close_to_tell": 5}}, "r²SCAN against r²SCAN+rVV10": {"on_each_member's_sign": {"agree": 5, "disagree": 0}, "on_each_pair's_order": {"agree": 5, "disagree": 0, "too_close_to_tell": 5}, "mean_difference": 0.3, "mean_absolute_difference_as_percent_of_the_mean_size": 1.9, "mean_absolute_difference_in_changes_between_members_as_percent_of_their_mean_size": 42.9}, "PBEsol against r²SCAN+rVV10": {"on_each_member's_sign": {"agree": 5, "disagree": 0}, "on_each_pair's_order": {"agree": 5, "disagree": 0, "too_close_to_tell": 5}, "mean_difference": 0.64, "mean_absolute_difference_as_percent_of_the_mean_size": 4.1, "mean_absolute_difference_in_changes_between_members_as_percent_of_their_mean_size": 21.4}, "LDA against r²SCAN+rVV10": {"on_each_member's_sign": {"agree": 5, "disagree": 0}, "on_each_pair's_order": {"agree": 5, "disagree": 0, "too_close_to_tell": 5}, "mean_difference": -0.12, "mean_absolute_difference_as_percent_of_the_mean_size": 0.8, "mean_absolute_difference_in_changes_between_members_as_percent_of_their_mean_size": 14.3}}}, {"quantity": "the tetragonal phase's static permittivity normal to the film, with its fourfold axis in the film's plane", "methods_and_checks": ["DFT, for one domain at 0 K, from structures that the learned potential PET-MAD proposed. Each functional has its own relaxations. Against measurements, the static permittivity of stress-free cells in r²SCAN+rVV10 had errors of −31 to +145% (8 values) in HfO2 and its alloys and −11 to +27% (6 values) in ZrO2 and its alloys."], "members": [{"member": "-1%", "r²SCAN+rVV10": 82.2, "r²SCAN": 114.0, "PBEsol": 87.5, "LDA": 62.9}, {"member": "0%", "note": "In r²SCAN the tetragonal cell has distorted with the cell's own period, and only 17% of the Hf and Zr that could have eight bonds keep them. That can halve its permittivity. The other methods are in a less distorted form.", "r²SCAN+rVV10": 121.8, "r²SCAN": 35.2, "PBEsol": 133.0, "LDA": 84.0}, {"member": "2%", "note": "In r²SCAN+rVV10 the tetragonal cell has distorted with the cell's own period, and only 0% of the Hf and Zr that could have eight bonds keep them. That can halve its permittivity.", "r²SCAN+rVV10": 19.2}], "agreement": {"margin": 0.6, "all methods": {"on_each_member's_sign": {"agree": 2, "disagree": 0}, "on_each_pair's_order": {"agree": 0, "disagree": 1}}, "r²SCAN against r²SCAN+rVV10": {"on_each_member's_sign": {"agree": 2, "disagree": 0}, "on_each_pair's_order": {"agree": 0, "disagree": 1}, "mean_difference": -27.4, "mean_absolute_difference_as_percent_of_the_mean_size": 58.0, "mean_absolute_difference_in_changes_between_members_as_percent_of_their_mean_size": 299.0}, "PBEsol against r²SCAN+rVV10": {"on_each_member's_sign": {"agree": 2, "disagree": 0}, "on_each_pair's_order": {"agree": 1, "disagree": 0}, "mean_difference": 8.25, "mean_absolute_difference_as_percent_of_the_mean_size": 8.1, "mean_absolute_difference_in_changes_between_members_as_percent_of_their_mean_size": 14.9}, "LDA against r²SCAN+rVV10": {"on_each_member's_sign": {"agree": 2, "disagree": 0}, "on_each_pair's_order": {"agree": 1, "disagree": 0}, "mean_difference": -28.6, "mean_absolute_difference_as_percent_of_the_mean_size": 28.0, "mean_absolute_difference_in_changes_between_members_as_percent_of_their_mean_size": 46.7}}}, {"quantity": "the monoclinic phase's static permittivity normal to the film, with its long axis (when stress-free) in the film's plane and its twofold axis in the film's plane", "methods_and_checks": ["DFT, for one domain at 0 K, from structures that the learned potential PET-MAD proposed. Each functional has its own relaxations. Against measurements, the static permittivity of stress-free cells in r²SCAN+rVV10 had errors of −31 to +145% (8 values) in HfO2 and its alloys and −11 to +27% (6 values) in ZrO2 and its alloys."], "members": [{"member": "2%", "r²SCAN+rVV10": 20.7, "r²SCAN": 21.1, "PBEsol": 21.8, "LDA": 20.9}, {"member": "3%", "r²SCAN+rVV10": 20.6, "r²SCAN": 21.1, "PBEsol": 21.7, "LDA": 20.8}], "agreement": {"margin": 0.2, "all methods": {"on_each_member's_sign": {"agree": 2, "disagree": 0}, "on_each_pair's_order": {"agree": 0, "disagree": 0, "too_close_to_tell": 1}}, "r²SCAN against r²SCAN+rVV10": {"on_each_member's_sign": {"agree": 2, "disagree": 0}, "on_each_pair's_order": {"agree": 0, "disagree": 0, "too_close_to_tell": 1}, "mean_difference": 0.45, "mean_absolute_difference_as_percent_of_the_mean_size": 2.2, "mean_absolute_difference_in_changes_between_members_as_percent_of_their_mean_size": null}, "PBEsol against r²SCAN+rVV10": {"on_each_member's_sign": {"agree": 2, "disagree": 0}, "on_each_pair's_order": {"agree": 0, "disagree": 0, "too_close_to_tell": 1}, "mean_difference": 1.1, "mean_absolute_difference_as_percent_of_the_mean_size": 5.3, "mean_absolute_difference_in_changes_between_members_as_percent_of_their_mean_size": null}, "LDA against r²SCAN+rVV10": {"on_each_member's_sign": {"agree": 2, "disagree": 0}, "on_each_pair's_order": {"agree": 0, "disagree": 0, "too_close_to_tell": 1}, "mean_difference": 0.2, "mean_absolute_difference_as_percent_of_the_mean_size": 1.0, "mean_absolute_difference_in_changes_between_members_as_percent_of_their_mean_size": null}}}]}